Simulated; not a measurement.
{"formula": "Ca2RhPd", "space_group": "P4/mmm", "property": "plasma frequency and Fermi velocity", "method": {"name": "r²SCAN", "program": "The DFT code and BoltzTraP2 26.3.1", "known_error": "In our tests on 28 metals, its plasma frequencies missed the measured ones by 13% in the median and were mostly too high, most of all in the magnets Fe and FeSn, at 1.7 and 2.6 times the measured."}, "notes": ["BoltzTraP2 interpolated the bands from 243 irreducible k-points. The sums over the Fermi surface are at 300 K, without spin–orbit coupling. The plasma frequency is Drude's, unscreened. All electrons are taken to have one mean free path λ, which isn't calculated. Correlations that make electrons heavier are left out."], "structure": {"cell": {"a": 3.474, "c": 6.765}, "sites": [["Ca", "2g", 0, 0, 0.2429], ["Rh", "1c", 0.5, 0.5, 0], ["Pd", "1d", 0.5, 0.5, 0.5]], "relaxed_in": "r²SCAN", "starting_structure": "a calculated one from the Alexandria database"}, "values": {"plasma_frequency_eV": 5.22, "rms_fermi_velocity_1e5_m_per_s": 7.59, "resistivity_times_mean_free_path_1e-16_ohm_m2": 14.9, "lowest_plasma_frequency_eV": 4.67, "highest_plasma_frequency_eV": 6.17, "resistivity_times_mean_free_path_along_best_axis_1e-16_ohm_m2": 11.8, "resistivity_times_mean_free_path_along_worst_axis_1e-16_ohm_m2": 17.1}, "ground_state": {"method": "r²SCAN", "program": "dft", "energy_above_hull_meV_per_atom": 77, "magnetic_order": "none"}, "notes_on_the_results": {"notes": ["The plasma frequency is 4.67 eV in the ab plane and 6.17 along c, with a root mean square of 5.22. On their own k-mesh, these sums have 0.37 states per eV and atom at the Fermi level.", "The resistivity times λ is 17.1 × 10⁻¹⁶ Ω m² in the ab plane and 11.8 along c, with a harmonic mean of 14.9."]}, "run_times": {"this_property": ["r²SCAN single point with band energies, 3 runs (4 atoms, 512 k-points): from 9 s (bands at 105 k-points) to 11 s (bands at 320 k-points) on 4 vCPUs (Intel Xeon), summing to 30 s.", "BoltzTraP2, band interpolation and Boltzmann transport, 2 runs (4 atoms, 3 bands): 9 s (105 irreducible k-points) and 9 s (243 irreducible k-points) on 4 vCPUs (AMD EPYC).", "Together these used 3.2 vCPU-minutes."]}}